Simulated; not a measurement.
{"formula": "Ca5La", "space_group": "P4/mmm", "property": "magnetic ground state among collinear orders", "method": {"name": "r²SCAN", "program": "dft", "known_error": "On metals with no moment on V to Ni or in an f shell in our tests, it told rightly whether a magnet has a net moment or is an antiferromagnet in 4 of 7, gave moments to 7 of 18 that have no magnetic order, and made weak magnets' moments several times too large. Its competing phases and elements may have used any of our builds. Put on one zero, their energies agreed within 0.13 meV per atom in nine of ten, but about one magnetic run in fifty ended in another state."}, "notes": ["The moments are spins alone, and a site's is that within a sphere whose radius is about 0.4 of its atom's shortest bond.", "A label such as Ca2 counts that element's sites, in the structure's order.", "r²SCAN can give a metal moments that are too large, or that the real one lacks, and can choose the wrong order."], "caution": "Some of these results are doubtful; see the notes after them.", "structure": {"cell": {"a": 3.956, "c": 16.32}, "sites": [["Ca", "1a", 0, 0, 0], ["Ca", "2g", 0, 0, 0.3377], ["Ca", "2h", 0.5, 0.5, 0.1694], ["La", "1d", 0.5, 0.5, 0.5]], "relaxed_in": "r²SCAN", "starting_structure": "a calculated one from the Alexandria database"}, "values": {"magnetic_order": "ferromagnetic", "kind_of_order_is_decided_in_this_method": true, "net_moment_μB_per_formula_unit": 1.66, "magnetisation_T": 0.076, "site_moments_μB": {"Ca2": 0.14, "La": 0.6}, "spin_polarisation_at_fermi_level_percent": -14, "list_of_orders": [{"order": "parallel spins", "energy_meV_per_magnetic_atom": 0}, {"order": "spins opposed in none of the La–La pairs at 3.95 Å and all at 16.35 Å", "energy_meV_per_magnetic_atom": 9.5}, {"order": "spins opposed in 1/4 of the La–La pairs at 3.95 Å and none at 16.35 Å", "energy_meV_per_magnetic_atom": 13.3}, {"order": "spins opposed in half of the La–La pairs at 3.95 Å and all at 16.35 Å (0.5 μB on La)", "energy_meV_per_magnetic_atom": 52}]}, "ground_state": {"method": "r²SCAN", "program": "dft", "energy_above_hull_meV_per_atom": 34}, "notes_on_the_results": {"notes": ["By their coarse meshes of k-points, the list's energies can be several meV off.", "The polarisation is averaged over about 0.1 eV, and is negative since it favours the minority spin.", "Another structure of this formula, one from Alexandria in space group P-6m2, lies 29 meV per atom below the crystal.", "This is the lowest state found from eight collinear starts. The list's distances and energies, per La, are from rougher runs with fewer k-points, on the structure relaxed from parallel spins. With the two compared states relaxed and with the full k-points, the best other state of short period lies 7.3 meV per La higher. An order that turns over less often, as with two layers up and two down, or unevenly, as with one spin in four, lies closer to parallel spins, at +5.4 meV per La with the full k-points, but isn't counted as the best other state. The list leaves out further states, from +55 up."]}}